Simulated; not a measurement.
{"formula": "VNi4Zn3", "space_group": "P4/mmm", "property": "electric field gradients and quadrupole couplings", "method": {"name": "r²SCAN", "program": "our DFT code", "known_error": "In our tests on 74 crystals, 83 quadrupole couplings of various elements lay typically 10% from the measured ones, and within 25% four times in five, though small ones can be far off."}, "notes": ["The gradients are for atoms at rest. Vzz is the tensor's principal value of largest size. A coupling is the size of eQVzz/h, for the isotope's tabulated quadrupole moment Q (Stone, IAEA, INDC(NDS)-0833, 2021). A site's number counts its element's sites in the structure's order."], "caution": "Some of these results are doubtful; see the notes after them.", "values": {"sites": {"V": {"Vzz_1e21_V_per_m2": 1.21, "asymmetry": 0.0, "Vzz_axis": "along c", "isotope": "51V", "quadrupole_coupling_size_MHz": 1.52, "highest_NQR_line_MHz": 0.327}, "Ni1": {"Vzz_1e21_V_per_m2": -0.02}, "Ni2": {"Vzz_1e21_V_per_m2": 2.66, "asymmetry": 0.0, "isotope": "61Ni", "quadrupole_coupling_size_MHz": 10.4, "highest_NQR_line_MHz": 5.22}, "Zn1": {"Vzz_1e21_V_per_m2": -2.02, "asymmetry": 0.0, "isotope": "67Zn", "quadrupole_coupling_size_MHz": 5.95, "highest_NQR_line_MHz": 1.78}, "Zn2": {"Vzz_1e21_V_per_m2": -1.29, "asymmetry": 0.0, "isotope": "67Zn", "quadrupole_coupling_size_MHz": 3.81, "highest_NQR_line_MHz": 1.14}}}, "structure": {"cell": {"a": 2.608, "c": 13.614}, "sites": [["V", "1a", 0, 0, 0], ["Ni", "2h", 0.5, 0.5, 0.1272], ["Ni", "2h", 0.5, 0.5, 0.3763], ["Zn", "1b", 0, 0, 0.5], ["Zn", "2g", 0, 0, 0.2535]], "relaxed_in": "r²SCAN", "starting_structure": "a calculated one from the Alexandria database"}, "ground_state": {"method": "r²SCAN", "program": "our DFT code", "energy_above_hull_meV_per_atom": 11, "magnetic_order": "none"}, "notes_on_the_results": {"notes": ["By Löwdin's projections, V's d orbitals hold 4.01 electrons, and dxy + dx²−y² − (dxz + dyz)/2 − dz² is +0.25, with z along the axis of Vzz. These counts move charge from anions to cations, so they compare only between sites with like neighbours, and to about 0.03 electron. A positive imbalance makes Vzz more positive, but uneven p orbitals, which aren't counted, often outweigh it.", "The gradient at Ni1 and Ni2 is less sure than the known error says. In our repeats of gradients over 0.3 × 10²¹ V/m² that passed our other checks, our DFT code's and VASP's sizes differed by over a quarter at 17 of 48 sites of Ni and 12 of 44 of Ir, against 4% of all others.", "At Ni1, Ni2, Zn1 and Zn2, a coarser mesh of k-points may change the gradient by up to a quarter, or by 0.04 × 10²¹ V/m² where it is small.", "At Ni1 the asymmetry comes out as 0.00, and 61Ni's coupling and highest NQR line as 0.097 and 0.049 MHz. Only Vzz is given as a value, and it shows only that the gradient is near zero, since in a metal so small a one may be mostly the k-mesh's noise."]}, "run_times": {"this_property": ["Our DFT code, r²SCAN single point with electric field gradients (8 atoms, 4,096 k-points): 23 s on 16 vCPUs (AMD EPYC).", "Our DFT code, r²SCAN single point with electric field gradients (8 atoms, 1,944 k-points): 31 s on 4 vCPUs (AMD EPYC).", "Our DFT code, r²SCAN single point (8 atoms, 968 k-points): 37 s on 4 vCPUs (AMD EPYC).", "Together these used 11 vCPU-minutes."]}}